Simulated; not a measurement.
{"formula": "Na2Ni3F8", "space_group": "C2/m", "property": "orbital make-up of the electronic states", "method": {"name": "r²SCAN+U (U = 2.4 eV on Ni), with Löwdin's projections of the states", "program": "our DFT code", "known_error": "In our tests on eleven compounds of Cr to Ni, VASP's U, which acts on other orbitals than our DFT code's, gave the d states 1 to 9 points more of the valence edge, in one made the lowest empty state another band's, and moved the d states' centre up by up to 0.4 eV and the anion's p down by up to 0.6 in the five where those were compared, while another choice of orbitals often changes a share by 10 to 60% of itself."}, "notes": ["Our DFT code projects the states on free atoms' orbitals, made orthogonal by Löwdin's method, and our own script averages over energy, so counts and shares are approximate.", "A shell's centre is the mean energy of the middle 80% of its filled states, over all its element's atoms, and its marks are the means around their 10% and 90% points. Its count includes its share of the bonds, so a formally empty shell has one too.", "What a shell has below the lowest energy that is counted, as in the 2s bands of N, O and F, is left out, so its count can be short.", "Energies are from the valence-band top, and states are counted down to −12 eV. A shell may have gaps between its marks, so its centre is a mean and needn't be a level. Weight in a distant band can pull a mark far out, and the centre too.", "The U lowers the filled states of the shell that it acts on and raises the empty ones, so these figures depend on its size.", "The shares of the highest filled and the lowest empty state are means over any states that are degenerate with them. Those within 0.3 eV can differ, since a flatter band nearby can outweigh that state.", "The rest of the states lies in shells that aren't named, such as most elements' outer s, or in no orbital, as between the atoms. Most metals' empty p shells aren't projected on, so their neighbours' counts and shares take in part of that weight.", "The remaining notes are on the crystal's structure and ground state.", "In our tests on five chlorides and bromides, the gap in r²SCAN with a U was up to 1.5 eV too narrow. We have tested no fluoride, whose gap may be several eV too narrow.", "r²SCAN+U can choose the wrong magnetic order, or give one to a crystal that really has none."], "caution": "The crystal's structure or ground state is in some doubt; see the notes after the results.", "values": {"filled_shells": {"Ni 3d": {"electrons_per_atom": 8.2, "centre_eV": -1.64, "lower_mark_eV": -4.7, "upper_mark_eV": -0.3}, "F 2p": {"electrons_per_atom": 5.7, "centre_eV": -2.93, "lower_mark_eV": -4.8, "upper_mark_eV": -0.8}}, "shares_within_0.3_eV_of_the_valence_band_top_percent": {"Ni 3d": 62, "F 2p": 37, "the rest": 1}, "shares_within_0.3_eV_of_the_conduction_band_bottom_percent": {"Ni 3d": 89, "F 2p": 8, "the rest": 3}, "shares_of_the_highest_filled_state_percent": {"F 2p": 59, "Ni 3d": 41}, "shares_of_the_lowest_empty_state_percent": {"Ni 3d": 90, "F 2p": 6, "the rest": 4}, "other_spins_edge_below_the_valence_band_top_eV": 0.05, "other_spins_edge_above_the_conduction_band_bottom_eV": 0.31, "top_and_bottom_have_opposite_spins": true}, "structure": {"cell": {"a": 11.016, "b": 6.092, "c": 5.171, "beta": 109.7}, "sites": [["Na", "4i", 0.2768, 0, 0.8438], ["Ni", "2a", 0, 0, 0], ["Ni", "4h", 0, 0.2583, 0.5], ["F", "4i", 0.1015, 0, 0.4116], ["F", "4i", 0.394, 0, 0.5647], ["F", "8j", 0.1077, 0.224, 0.8957]], "relaxed_in": "r²SCAN+U (U = 2.4 eV on Ni)", "starting_structure": "a calculated one from the Alexandria database"}, "ground_state": {"method": "r²SCAN+U", "program": "our DFT code", "energy_above_hull_meV_per_atom": 26, "magnetic_order": "ferromagnetic", "kind_of_order_is_decided_in_this_method": false}, "notes_on_the_results": {"notes": ["The remaining notes are on the crystal's structure and ground state.", "The magnetic order is undecided, since the lowest states are too close to rank with confidence."]}, "run_times": {"this_property": ["Our DFT code, r²SCAN+U single point with density of states (13 atoms, 5×5×5 k-mesh, 1,452-point k-mesh for the density of states, spin-polarised): 49 s on 16 vCPUs (Intel Xeon)."]}}